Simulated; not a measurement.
{"material": "amorphous Hf₃₇Ta₂₇Te₃₆ oxide", "family": "optical oxide films and glasses", "design": {"base": "Ta", "second": "Hf", "second_percent": 37, "third": "Te", "third_percent": 36, "fourth": null, "fourth_percent": 0}, "nominal_atomic_percent": {"Hf": 11.8, "O": 68.1, "Ta": 8.61, "Te": 11.48}, "method": "One cell of this glass, which learned potentials quenched from the melt and DFT then relaxed. One cell's values scatter about the glass's. Springs kept the hot anions from pairing. So fast a quench leaves more disorder than a real glass has, and the composition may really crystallise or unmix. VASP then calculated the cells in r²SCAN+rVV10 at one k-point, without spin. A cell counts as relaxed if no force is over 0.15 eV/Å. A learned potential proposes how the ions follow a strain or a field, and directions in which it slides are pinned. That can leave one cell's modulus a fifth too high. The moduli are Voigt's averages, an upper bound. Neighbours are counted within 1.32 times the cation's usual distance to its three nearest anions, and their means are over the cations. The mean bond length averages each kind of bond's median. The formation energy is from the elements' crystals and molecules, whose runs had their own cutoff and k-meshes, with no correction. The electrons' responses are plain r²SCAN's. The spectrum is of independent electrons on a finer mesh, with the empty bands raised by HSE06's shift. Tauc's line is fitted where α is 30,000 to 200,000 per cm, and no gap is given where it ends well below the cells' lowest transitions. The index is at 633 nm, from ε∞ in a finite field, with that spectrum's dispersion.", "check_against_measurements": {"summary": "Against measurements on dense films and bulk glasses of oxides and oxynitrides, this method's mean error, and its root-mean-square error in a change, were: density 1% low and 5% (45 cases); Young's modulus 18% low and 21% (29 cases); index 1% high and 3% (34 cases); dielectric constant κ 3% low and 37% (76 cases); Tauc gap 13% low and 23% (31 cases, and 1 with no value). Over amorphous materials of all sorts, they were 1% high and 2% for 50 bond lengths, and 1% high and 13% for 53 coordination numbers. No formation energy or thermal conductivity was compared.", "properties": {"density": {"bar": "met", "least_change_taken_as_resolved": "12%"}, "Young's modulus": {"bar": "missed, with an error in a change of 21% (23% among films), against a bar of 11% and 64% for predicting no change", "least_change_taken_as_resolved": "26%"}, "refractive index": {"bar": "missed, with an error in a change of 4.1% among films, against a bar of 3.5% and 19% for predicting no change", "least_change_taken_as_resolved": "7%"}, "dielectric constant κ": {"bar": "missed, with an error in a change of 37% (45% among films), against a bar of 15% and 90% for predicting no change", "least_change_taken_as_resolved": "57%"}, "Tauc gap": {"bar": "missed, with an error in a change of 23%, against a bar of 9% and 39% for predicting no change", "least_change_taken_as_resolved": "26%"}, "mean bond length": {"bar": "missed, with an error in a change of 2.7% among films, against a bar of 2% and 22% for predicting no change", "least_change_taken_as_resolved": "4%"}, "mean coordination number": {"bar": "missed, with an error in a change of 13% (15% among films), against a bar of 10% and 69% for predicting no change", "least_change_taken_as_resolved": "17%"}}}, "atoms_in_the_cell": {"Hf": 12, "O": 71, "Ta": 10, "Te": 11}, "density_g_per_cm3": 7.583, "youngs_modulus_gpa": 99.424, "mean_coordination": 5.667, "mean_bond_length_angstrom": 2.053, "formation_energy_ev_per_atom": -2.663, "static_dielectric_constant": 18.329, "refractive_index": 2.147, "tauc_gap_ev": 4.041, "bulk_modulus_gpa": 73.901, "shear_modulus_gpa": 38.966, "electronic_dielectric_constant": 4.407, "hse06_gap_between_levels_at_gamma_ev": 3.942, "failures": [], "structure_from_the_learned_potential": {"cubic_cell_side_angstrom": 11.285, "positions_angstrom": {"Hf": [[8.574, 2.985, 6.479], [5.466, 4.304, 6.775], [4.78, 6.714, 4.231], [3.82, 3.991, 9.343], [8.532, 9.946, 6.593], [11.242, 6.008, 7.069], [0.099, 2.806, 8.817], [7.969, 6.575, 6.465], [2.187, 3.873, 6.037], [4.667, 7.412, 7.665], [1.389, 6.006, 3.261], [2.868, 9.727, 9.406]], "O": [[3.126, 6.934, 3.185], [3.496, 5.62, 10.514], [4.864, 9.263, 8.815], [5.346, 0.954, 7.091], [8.275, 5.383, 10.163], [4.03, 4.734, 5.183], [3.407, 2.34, 4.963], [9.494, 3.649, 8.449], [9.688, 4.991, 6.004], [7.241, 10.467, 2.106], [8.252, 8.064, 1.353], [6.39, 1.024, 3.84], [10.824, 1.079, 9.725], [10.466, 2.114, 6.972], [7.659, 2.048, 8.215], [1.876, 0.191, 10.188], [3.979, 5.567, 7.898], [1.031, 7.491, 1.694], [4.367, 10.794, 5.253], [5.598, 8.456, 3.843], [4.678, 10.481, 2.299], [8.836, 2.69, 4.418], [5.801, 3.901, 8.895], [8.219, 7.847, 10.009], [9.473, 6.791, 7.88], [7.462, 2.858, 10.82], [6.619, 3.127, 5.796], [1.167, 8.723, 4.182], [0.757, 3.053, 4.845], [9.956, 9.348, 10.944], [9.665, 9.379, 8.151], [10.571, 6.734, 3.82], [9.879, 9.486, 2.859], [1.615, 1.912, 7.022], [10.285, 10.225, 5.518], [2.984, 11.004, 7.81], [5.738, 8.76, 0.048], [2.054, 2.933, 9.969], [9.909, 0.169, 0.863], [1.289, 5.612, 5.343], [2.833, 8.532, 11.142], [5.82, 6.338, 6.128], [0.388, 7.904, 6.362], [1.022, 4.387, 7.699], [2.712, 8.211, 7.998], [3.597, 7.68, 5.768], [3.751, 3.123, 7.331], [4.668, 3.602, 0.206], [10.984, 4.039, 10.456], [4.198, 10.911, 10.834], [4.233, 1.866, 9.561], [7.381, 10.382, 10.818], [7.342, 10.151, 4.9], [10.24, 6.705, 11.125], [5.865, 1.259, 0.846], [7.235, 10.497, 8.2], [6.429, 5.868, 0.55], [1.021, 10.343, 1.104], [8.974, 8.127, 5.569], [6.914, 8.072, 7.597], [2.512, 4.25, 3.035], [7.498, 4.796, 7.432], [5.279, 5.165, 3.038], [0.632, 9.44, 9.561], [8.367, 0.801, 6.083], [0.343, 5.01, 1.762], [7.878, 5.9, 4.445], [1.961, 0.19, 5.307], [8.752, 5.277, 1.898], [5.583, 7.036, 9.605], [0.378, 6.835, 8.92]], "Ta": [[5.727, 10.627, 0.724], [7.786, 3.935, 9.233], [5.637, 10.351, 4.003], [8.312, 6.414, 0.524], [3.416, 0.942, 6.456], [11.255, 10.865, 10.777], [10.247, 8.045, 9.329], [10.537, 8.697, 4.449], [8.866, 9.918, 1.263], [6.736, 8.892, 9.509]], "Te": [[8.247, 0.841, 4.162], [0.527, 5.534, 11.226], [0.329, 1.334, 5.525], [3.073, 1.465, 10.967], [6.275, 3.114, 0.988], [9.448, 5.084, 3.827], [4.747, 6.784, 0.089], [4.191, 3.587, 3.527], [2.07, 8.85, 6.113], [6.256, 0.844, 8.704], [2.21, 8.943, 1.646]]}}, "structure_relaxed_by_dft": {"cubic_cell_side_angstrom": 11.244, "positions_angstrom": {"Hf": [[8.566, 2.979, 6.446], [5.469, 4.279, 6.746], [4.786, 6.679, 4.207], [3.807, 3.969, 9.311], [8.515, 9.94, 6.58], [11.205, 5.982, 7.051], [0.122, 2.777, 8.756], [7.941, 6.548, 6.43], [2.187, 3.876, 6.007], [4.637, 7.379, 7.637], [1.385, 6.026, 3.251], [2.842, 9.69, 9.376]], "O": [[3.142, 6.923, 3.147], [3.471, 5.612, 10.462], [4.837, 9.23, 8.788], [5.352, 0.956, 7.077], [8.279, 5.342, 10.127], [4.04, 4.703, 5.154], [3.392, 2.329, 4.918], [9.493, 3.647, 8.382], [9.652, 4.973, 5.976], [7.179, 10.414, 2.12], [8.204, 8.035, 1.374], [6.351, 1.037, 3.825], [10.765, 1.069, 9.661], [10.447, 2.063, 6.924], [7.665, 2.021, 8.189], [1.849, 0.2, 10.139], [3.964, 5.515, 7.854], [1.022, 7.491, 1.677], [4.335, 10.757, 5.257], [5.589, 8.429, 3.837], [4.629, 10.458, 2.306], [8.81, 2.686, 4.386], [5.793, 3.848, 8.851], [8.173, 7.796, 9.997], [9.43, 6.77, 7.854], [7.439, 2.84, 10.8], [6.612, 3.097, 5.759], [1.183, 8.613, 4.165], [0.757, 3.07, 4.826], [9.913, 9.306, 10.927], [9.606, 9.35, 8.147], [10.523, 6.703, 3.797], [9.844, 9.446, 2.856], [1.607, 1.929, 6.978], [10.284, 10.199, 5.515], [2.974, 10.973, 7.789], [5.7, 8.726, 0.042], [2.046, 2.919, 9.925], [9.867, 0.185, 0.868], [1.299, 5.623, 5.335], [2.816, 8.503, 11.112], [5.805, 6.317, 6.11], [0.386, 7.885, 6.35], [1.034, 4.376, 7.673], [2.695, 8.174, 7.959], [3.587, 7.639, 5.74], [3.747, 3.079, 7.293], [4.649, 3.589, 0.183], [10.937, 4.008, 10.422], [4.149, 10.881, 10.806], [4.193, 1.843, 9.52], [7.354, 10.346, 10.794], [7.324, 10.128, 4.886], [10.216, 6.676, 11.103], [5.813, 1.268, 0.84], [7.199, 10.472, 8.18], [6.396, 5.846, 0.524], [1.035, 10.327, 1.096], [8.941, 8.114, 5.559], [6.892, 8.052, 7.564], [2.498, 4.265, 3.054], [7.475, 4.775, 7.4], [5.272, 5.117, 3.018], [0.615, 9.387, 9.531], [8.347, 0.802, 6.039], [0.317, 5.005, 1.767], [7.86, 5.869, 4.417], [1.921, 0.21, 5.305], [8.698, 5.232, 1.899], [5.538, 7.003, 9.568], [0.381, 6.787, 8.901]], "Ta": [[5.693, 10.584, 0.731], [7.78, 3.899, 9.195], [5.611, 10.325, 3.999], [8.278, 6.394, 0.522], [3.417, 0.975, 6.464], [11.198, 10.83, 10.741], [10.202, 7.999, 9.312], [10.499, 8.659, 4.443], [8.818, 9.889, 1.267], [6.71, 8.862, 9.463]], "Te": [[8.209, 0.851, 4.126], [0.532, 5.485, 11.191], [0.322, 1.338, 5.434], [3.048, 1.453, 10.935], [6.245, 3.104, 0.99], [9.426, 5.051, 3.787], [4.712, 6.756, 0.093], [4.167, 3.564, 3.501], [2.069, 8.816, 6.084], [6.243, 0.854, 8.687], [2.209, 8.927, 1.652]]}}, "run_times": ["melt and quench on the learned potential PET-MAD-S 1.6 (with VASP's single points, to correct its pressure), 6 runs (97 to 104 atoms): 5,208 to 9,375 s each on 4 vCPUs (AMD EPYC, Intel Xeon).", "r²SCAN+rVV10 relaxation in VASP, 6 runs (97 to 104 atoms): 426 to 816 s each on 16 vCPUs (AMD EPYC, Intel Xeon).", "r²SCAN response to a field in VASP, 4 runs (97 to 104 atoms): 1,482 to 3,579 s each on 16 vCPUs (AMD EPYC).", "r²SCAN+rVV10 force constants in VASP, 4 runs (97 to 104 atoms): 667 to 801 s each on 16 vCPUs (AMD EPYC, Intel Xeon).", "r²SCAN+rVV10 elastic constants in VASP, 6 runs (97 to 104 atoms): 988 to 1,881 s each on 16 vCPUs (AMD EPYC, Intel Xeon).", "HSE06 levels in VASP, 4 runs (97 to 104 atoms): 275 to 373 s each on 16 vCPUs (AMD EPYC).", "r²SCAN optical spectrum in VASP, 4 runs (97 to 104 atoms): 680 to 1,440 s each on 16 vCPUs (AMD EPYC, Intel Xeon)."]}